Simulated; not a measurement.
{"formula": "AgMgF4", "space_group": "P2_1/c", "property": "effective masses", "method": {"name": "r²SCAN without spin–orbit coupling or phonons, as the bare bands' conductivity masses, averaged over each edge's carriers at 300 K", "program": "The DFT code and BoltzTraP2 26.3.1", "known_error": "We have no test on magnets or on bands as narrow as its electrons' and holes', whose masses depend strongly on the functional, and whose real carriers often hop as small polarons."}, "notes": ["A carrier's mass is the harmonic mean over directions.", "The distance to the next band is the least at one k-point, among the states within 0.1 eV of the edge.", "The moments are held in their order, which a real crystal may have lost at 300 K. Another order, even of nearly the same energy, can halve or double a heavy mass.", "Values are capped at 50 mₑ. A heavier mass is only rough, and the interpolation's noise can make it far too light.", "The remaining notes are on the crystal's structure and ground state.", "r²SCAN can choose the wrong magnetic order, or give one to a crystal that really has none."], "caution": "Some of these results are doubtful; see the notes after them.", "structure": {"cell": {"a": 5.632, "b": 4.866, "c": 5.714, "beta": 106.59}, "sites": [["Ag", "2a", 0, 0, 0], ["Mg", "2d", 0.5, 0, 0.5], ["F", "4e", 0.1706, 0.1674, 0.4043], ["F", "4e", 0.3703, 0.7047, 0.6823]], "relaxed_in": "r²SCAN", "starting_structure": "a calculated one from the Alexandria database"}, "values": {"electron_mass_mₑ": 28, "electron_masses_by_direction_mₑ": {"along c": 11, "along b": "over 50", "normal to the bc plane": "over 50"}, "electron_density_of_states_mass_mₑ": 20, "effective_density_of_conduction_states_at_300_K_per_cm3": 2.2e+21, "distance_to_the_next_conduction_band_of_its_spin_eV": 0.01, "hole_mass_mₑ": 26, "hole_masses_by_direction_mₑ": {"at 8° from the normal to the ab plane": 13, "at 8° from a": 41, "along b": "over 50"}, "hole_density_of_states_mass_mₑ": 17, "effective_density_of_valence_states_at_300_K_per_cm3": 1.7e+21, "distance_to_the_next_valence_band_of_its_spin_eV": 0.0}, "ground_state": {"method": "r²SCAN", "program": "dft", "energy_above_hull_meV_per_atom": 41, "magnetic_order": "antiferromagnetic"}, "notes_on_the_results": {"notes": ["Electrons: 10.6 mₑ along c, 110 along b and 440 normal to the bc plane, with a harmonic mean of 28.3. Their density-of-states mass, with all bands and valleys, is 19.7 mₑ. At the edge's own wavevector, the next band of its spin lies 0.27 eV higher. Among the states within 0.1 eV of the edge, that vertical distance falls to about 0.01 eV.", "Holes: 12.6 mₑ at 8° from the normal to the ab plane, 41.4 at 8° from a and 84 along b, with a harmonic mean of 26.0. Their density-of-states mass, with all bands and valleys, is 16.7 mₑ. At the edge's own wavevector, the next band of its spin lies 0.22 eV lower. Among the states within 0.1 eV of the edge, that vertical distance falls to zero.", "The gap of these bands, 1.07 eV, is well under HSE06's, 2.83, so their edges may be other states than the real ones, or have other shapes.", "The magnetic cell is twice as large as the crystal's primitive cell. That folds the bands, so the next band can be the same one, brought from another wavevector.", "The remaining notes are on the crystal's structure and ground state.", "Without a U, the gap in r²SCAN of a compound with moments on an open d shell can be several times too narrow."]}, "run_times": {"this_property": ["r²SCAN single point with band energies, 5 runs (24 atoms, 128 k-points, spin-polarised): from 21 s (bands at 1 k-point) to 2.2 min (bands at 320 k-points) on 16 vCPUs (AMD EPYC), summing to 6.3 min.", "BoltzTraP2, band interpolation and Boltzmann transport (24 atoms, 12 bands, 163 irreducible k-points): 7 s on 4 vCPUs (AMD EPYC).", "Together these used 1.7 vCPU-hours."]}}